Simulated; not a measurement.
{"formula": "KZrCl14", "space_group": "P1", "property": "effective masses", "method": {"name": "r²SCAN+rVV10 without spin–orbit coupling or phonons, as the bare bands' conductivity masses, averaged over each edge's carriers at 300 K", "program": "The DFT code and BoltzTraP2 26.3.1"}, "notes": ["A carrier's mass is the harmonic mean over directions.", "The distance to the next band is the least at one k-point, among the states within 0.1 eV of the edge.", "A density-of-states mass is that of one band with both spins which would hold as many carriers.", "The moments are held in their order, which a real crystal may have lost at 300 K. Another order, even of nearly the same energy, can halve or double a heavy mass.", "Values are capped at 50 mₑ. A heavier mass is only rough, and the interpolation's noise can make it far too light.", "Coordinates of k are in the reciprocal axes of the conventional cell.", "The remaining notes are on the crystal's structure and ground state.", "Where the moments lie on non-metals, the gap in r²SCAN+rVV10 can be far narrower than a hybrid functional's.", "r²SCAN+rVV10 can choose the wrong magnetic order, or give one to a crystal that really has none."], "caution": "Some of these results are doubtful; see the notes after them.", "structure": {"cell": {"a": 7.613, "b": 8.437, "c": 8.237, "alpha": 95.85, "beta": 94.45, "gamma": 115.19}, "sites": [["K", "1a", 0, 0, 0], ["Zr", "1a", 0.2827, 0.6499, 0.8202], ["Cl", "1a", -0.0213, 0.599, 0.9658], ["Cl", "1a", 0.1244, 0.9795, 0.3756], ["Cl", "1a", 0.1139, 0.5866, 0.554], ["Cl", "1a", 0.213, 0.3406, 0.8408], ["Cl", "1a", 0.3404, 0.9638, 0.8358], ["Cl", "1a", 0.3297, 0.7147, 0.1425], ["Cl", "1a", 0.433, 0.466, 0.3063], ["Cl", "1a", 0.5081, 0.2949, 0.4154], ["Cl", "1a", 0.5859, 0.9948, 0.4919], ["Cl", "1a", 0.6154, 0.7141, 0.7927], ["Cl", "1a", 0.676, 0.1476, 0.0626], ["Cl", "1a", 0.8505, 0.7776, 0.3323], ["Cl", "1a", 0.8433, 0.1361, 0.6391], ["Cl", "1a", 0.918, 0.2807, 0.2336]], "relaxed_in": "r²SCAN+rVV10", "starting_structure": "a calculated one from the Alexandria database"}, "values": {"electron_mass_mₑ": 35, "electron_masses_by_direction_mₑ": {"at 10° from the normal to the bc plane": 21, "at 19° from b": 35, "at 16° from c": "over 50"}, "electron_mass_within_layers_mₑ": 28, "electron_density_of_states_mass_mₑ": 9.6, "effective_density_of_conduction_states_at_300_K_per_cm3": 7.5e+20, "conduction_bottom_at": "zone-boundary point k = (0.5, 0, −0.5)", "distance_to_the_next_conduction_band_of_its_spin_eV": 2.18, "distance_to_the_conduction_bottom_of_the_other_spin_eV": 2.24, "hole_mass_mₑ": 6.9, "hole_masses_by_direction_mₑ": {"at 3° from a": 3.8, "at 2° from c": 7.4, "normal to the ac plane": 30}, "hole_mass_within_layers_mₑ": 6.6, "hole_density_of_states_mass_mₑ": 5.8, "effective_density_of_valence_states_at_300_K_per_cm3": 3.5e+20, "valence_top_at": "zone-boundary point k = (0.5, −0.5, 0.5)", "distance_to_the_next_valence_band_of_its_spin_eV": 0.11, "distance_to_the_valence_top_of_the_other_spin_eV": 0.02}, "ground_state": {"method": "r²SCAN+rVV10", "program": "dft", "energy_above_hull_meV_per_atom": 82, "magnetic_order": "ferromagnetic", "kind_of_order_is_decided_in_this_method": false}, "notes_on_the_results": {"notes": ["Electrons, whose edge lies at the zone-boundary point k = (0.5, 0, −0.5): 20.7 mₑ at 10° from the normal to the bc plane, 35.0 at 19° from b and 120 at 16° from c, with a harmonic mean of 35.1. Within the layers the mass runs from 22.1 mₑ at 12° from the normal to the bc plane to 38.2 at 9° from b, with a harmonic mean of 28.0. Their density-of-states mass, that of one band with both spins which would hold as many carriers as all their valleys do, is 9.61 mₑ. At the edge's own wavevector, the next band of its spin lies 2.35 eV higher. Among the states within 0.1 eV of the edge, that vertical distance falls to about 2.18 eV. The other spin's edge lies about 2.24 eV higher.", "HSE06 puts the conduction bottom at zone-boundary point k = (0.5, −0.5, 0), so the electrons' masses may differ from these.", "The gap of these bands, 0.57 eV, is well under HSE06's, 1.59, so their edges may be other states than the real ones, or have other shapes.", "The remaining notes are on the crystal's structure and ground state.", "The crystal's relaxation moved far from the starting structure.", "The magnetic order is undecided, since the lowest states are too close to rank with confidence."], "on_the_method": {"known_error": "We have no test on magnets or on bands as narrow as its electrons' and holes', whose masses depend strongly on the functional, and whose real carriers often hop as small polarons."}}, "run_times": {"this_property": ["r²SCAN+rVV10 single point with band energies, 4 runs (16 atoms, 96 k-points, spin-polarised): from 27 s (bands at 71 k-points) to 2.4 min (bands at 297 k-points) on 16 vCPUs, summing to 7.2 min.", "BoltzTraP2, band interpolation and Boltzmann transport (16 atoms, 10 bands, 332 irreducible k-points): 4 s on 4 vCPUs (Intel Xeon).", "Together these used 1.9 vCPU-hours."]}}